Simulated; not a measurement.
{"formula": "FeTi3S6", "space_group": "P-31c", "property": "altermagnetism and spin splitting", "method": {"name": "r²SCAN", "program": "dft", "known_error": "Its classing of a given order agreed with a second analysis for all 137 antiferromagnets in our tests, and r²SCAN overstated the largest splitting by 40% in the one metal that we set against photoemission (Yang et al., arXiv:2405.12575)."}, "notes": ["In the calculated order, spins are opposed in all of the Fe–Fe pairs at 5.72 Å and in none at 6.03 Å. The real crystal's pattern can be another.", "A mean splitting is over a k-mesh with points where symmetry allows no splitting, which in our tests made it typically 5% too low, and can hide most of a small one.", "The search can miss an order that alternates from cell to cell, which would be no altermagnet. In our tests on 166 altermagnets that such a search had put below all other sorts of order, a missed one cut that lead by over 25% in a quarter of them, and lay below the altermagnet in two.", "The remaining notes are on the crystal's structure and ground state.", "A real form can lie above another if it is made at high pressure or temperature. DFT can also misrank two forms, as r²SCAN puts rutile above anatase, and hcp Co above bcc.", "r²SCAN's large moments can open a gap in a chalcogenide or pnictide of Fe, Co or Ni that is really a metal, as FeSe is, though a real gap may also be over twice as wide.", "r²SCAN can choose the wrong magnetic order, or give one to a crystal that really has none."], "caution": "The crystal's structure or ground state is in some doubt; see the notes after the results.", "values": {"is_altermagnet": true, "largest_spin_moment_within_a_sphere_μB": 3.38, "wave_type": "g", "mean_splitting_in_the_top_1_eV_of_filled_states_eV": 0.023, "mean_splitting_in_the_bottom_1_eV_of_empty_states_eV": 0.014, "largest_splitting_in_those_filled_states_eV": 0.15, "is_clearly_below_other_sorts_of_order": true, "best_other_order_less_best_altermagnet_meV_per_magnetic_atom": 6.3}, "structure": {"cell": {"a": 6.031, "c": 11.448}, "sites": [["Fe", "2b", 0, 0, 0], ["Ti", "2c", "1/3", "2/3", 0.25], ["Ti", "4f", "1/3", "2/3", 0.4981], ["S", "12i", 0.0052, 0.338, 0.1235]], "relaxed_in": "r²SCAN", "starting_structure": "a calculated one from the Materials Project"}, "ground_state": {"method": "r²SCAN", "program": "dft", "energy_above_hull_meV_per_atom": 54, "magnetic_order": "antiferromagnetic"}, "notes_on_the_results": {"notes": ["It is an altermagnet, of g-wave type. No translation or inversion takes one spin's atoms to the other's, but a twofold rotation does. So the two spins' bands are split, with a sign that changes across four surfaces through Γ. Of the orders that were searched, the best that isn't an altermagnet lies 6.3 meV per Fe higher. That compares the best order of each sort on the structure and k-points of the search's rougher runs, and so leaves out what each gains by relaxing. Some planes of its magnetic atoms lie 5.7 Å apart, and with the spins reversed in every other period across those it would be no altermagnet. With no atom moved, that order lies 28 meV per Fe higher. The energy that is given for the best other order counts that one too.", "The splittings leave out spin–orbit coupling, and are between each band and the same band of the other spin at its k-point. The largest splitting found in the top 1 eV of the filled states is 0.15 eV, between −1.10 and −0.95 eV from the valence top, at a point near k = (0.44, −0.11, 0.2). Bands are paired in order of energy, which understates a splitting where they cross. Here k is in the reciprocal axes of the conventional cell.", "The remaining notes are on the crystal's structure and ground state.", "The crystal lies 54 meV per atom above another structure of this formula, one from the Materials Project in space group R-3."]}, "run_times": {"this_property": ["r²SCAN single point, 2 runs (spin-polarised): 21 s (20 atoms, 100 k-points) and 5.0 min (40 atoms, 50 k-points) on 16 vCPUs."]}}